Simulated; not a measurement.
{"formula": "BaHo2CuO5", "space_group": "Pnma", "property": "a calculation that gave no result", "of": "the electronic and static permittivities, Born charges and optical vibrations at Γ", "method": {"name": "the dielectric response, starting from the crystal as relaxed in r²SCAN+U (U = 3 eV on Cu)", "program": "our DFT code", "in_general": "Perturbation theory gives the electronic permittivity and, except in most magnets, the Born charges. Where it can't take the ground state's functional, another stands in. Harmonic vibrations give the ions' part. Against measurements, r²SCAN's electronic permittivity was typically 5% off (HSE06's 2%), at worst 31% high or 66% low, and the top frequency 3%. Across 120 crystals, r²SCAN's static permittivity was typically 4% off below 20, and 21% above. Our DFT code gives the electrons' response and force constants. A repeat uses VASP. Our own scripts take slopes where runs give only forces or Berry phases, impose symmetry and sum rules, find the modes, and apply Gonze and Lee's formulas.", "caveats": ["Our PAW files hold the 4f electrons of Ho in the core, as those of a trivalent ion, so its 4f moments and levels are left out unless a method treats that shell by name."]}, "notes": ["Its times may leave out other runs that it had begun."], "structure": {"cell": {"a": 12.109, "b": 5.638, "c": 7.105}, "sites": [["Ba", "4c", 0.0954, 0.25, 0.0698], ["Ho", "4c", 0.2119, 0.25, 0.616], ["Ho", "4c", 0.426, 0.25, 0.8972], ["Cu", "4c", 0.3399, 0.25, 0.286], ["O", "4c", 0.3995, 0.25, 0.5827], ["O", "8d", 0.0677, 0.5059, 0.6635], ["O", "8d", 0.2275, 0.0037, 0.3569]], "relaxed_in": "r²SCAN+U (U = 3 eV on Cu)", "starting_structure": "a measured one from the Crystallography Open Database"}, "notes_on_the_results": {"notes": ["It was stopped before it finished."]}, "run_times": {"this_calculation": ["Our DFT code, r²SCAN+U finite-difference Γ-point phonons with their ground state, unfinished (72 atoms, 16 k-points, spin-polarised): 5.5 h on 16 vCPUs (AMD EPYC)."]}}